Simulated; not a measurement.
{"formula": "Zn4Si2O7(OH)2", "space_group": "Cm", "property": "electric field gradients and quadrupole couplings", "method": {"name": "r²SCAN", "program": "dft", "known_error": "In our tests on 74 crystals, 83 quadrupole couplings of various elements lay typically 10% from the measured ones, and within 25% four times in five, though small ones can be far off."}, "notes": ["The gradients are for atoms at rest. Vzz is the tensor's principal value of largest size. A coupling is the size of eQVzz/h, for the isotope's tabulated quadrupole moment Q (Stone, IAEA, INDC(NDS)-0833, 2021). A site's number counts its element's sites in the structure's order.", "Our tests had no ²H. Where water or a CH₃, NH₃ or NH₄ group turns, a measured coupling is an average, and can be far smaller.", "The remaining notes are on the crystal's structure and ground state.", "The gap in r²SCAN is typically 20 to 30% too narrow, by our tests."], "caution": "Some of these results are doubtful; see the notes after them.", "values": {"sites": {"Zn1": {"Vzz_1e21_V_per_m2": -4.13, "asymmetry": 0.24, "Vzz_axis": "towards a neighbouring O", "isotope": "67Zn", "quadrupole_coupling_size_MHz": 12.2, "highest_NQR_line_MHz": 3.61}, "Zn2": {"Vzz_1e21_V_per_m2": -2.11, "asymmetry": 0.5, "Vzz_axis": "at 72° to its shortest bond (to O)", "isotope": "67Zn", "quadrupole_coupling_size_MHz": 6.23, "highest_NQR_line_MHz": 1.79}, "H1": {"Vzz_1e21_V_per_m2": 3.95, "asymmetry": 0.08, "isotope": "2H", "quadrupole_coupling_size_MHz": 0.273, "highest_NQR_line_MHz": 0.21}, "H2": {"Vzz_1e21_V_per_m2": 4.42, "asymmetry": 0.04, "isotope": "2H", "quadrupole_coupling_size_MHz": 0.305, "highest_NQR_line_MHz": 0.232}, "Si": {"Vzz_1e21_V_per_m2": 1.39, "asymmetry": 0.25}, "O1": {"Vzz_1e21_V_per_m2": -11.8, "asymmetry": 0.82, "isotope": "17O", "quadrupole_coupling_size_MHz": 7.31, "highest_NQR_line_MHz": 1.99}, "O2": {"Vzz_1e21_V_per_m2": 11.7, "asymmetry": 0.63, "isotope": "17O", "quadrupole_coupling_size_MHz": 7.24, "highest_NQR_line_MHz": 2.03}, "O3": {"Vzz_1e21_V_per_m2": 8.39, "asymmetry": 0.38, "isotope": "17O", "quadrupole_coupling_size_MHz": 5.2, "highest_NQR_line_MHz": 1.52}, "O4": {"Vzz_1e21_V_per_m2": -6.72, "asymmetry": 0.27, "isotope": "17O", "quadrupole_coupling_size_MHz": 4.16, "highest_NQR_line_MHz": 1.23}, "O5": {"Vzz_1e21_V_per_m2": -6.69, "asymmetry": 0.33, "isotope": "17O", "quadrupole_coupling_size_MHz": 4.14, "highest_NQR_line_MHz": 1.22}, "O6": {"Vzz_1e21_V_per_m2": -6.99, "asymmetry": 0.35, "isotope": "17O", "quadrupole_coupling_size_MHz": 4.33, "highest_NQR_line_MHz": 1.27}}}, "structure": {"cell": {"a": 9.62, "b": 10.866, "c": 5.086, "beta": 122.14}, "sites": [["Zn", "4b", 0, 0.1571, 0], ["Zn", "4b", 0.0781, 0.3427, 0.5786], ["H", "2a", 0.223, 0, 0.2038], ["H", "2a", 0.4376, 0, 0.1827], ["Si", "4b", 0.2877, 0.3567, 0.2787], ["O", "2a", 0.1045, 0, 0.0649], ["O", "2a", 0.4662, 0, 0.3955], ["O", "2a", 0.7923, 0, 0.1896], ["O", "4b", 0.1183, 0.3012, 0.986], ["O", "4b", 0.2884, 0.3415, 0.5964], ["O", "4b", 0.4475, 0.292, 0.3087]], "relaxed_in": "r²SCAN", "starting_structure": "a calculated one from the Materials Project"}, "ground_state": {"method": "r²SCAN", "program": "dft", "energy_above_hull_meV_per_atom": 18, "magnetic_order": "none"}, "notes_on_the_results": {"notes": ["Where the asymmetry is near 1, Vzz's sign and axis say little."]}, "run_times": {"this_property": ["r²SCAN single point with electric field gradients (17 atoms, 200 k-points): 18 s on 16 vCPUs (Intel Xeon)."]}}